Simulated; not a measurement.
{"formula": "LaTiSb3", "space_group": "Pbcm", "property": "relaxed structure and formation energy", "method": {"name": "r²SCAN+rVV10", "program": "dft", "known_error": "On compounds with a large volume per atom in our tests, it missed measured formation enthalpies by 0.06 eV per atom and volumes by 1.7% on average. Its competing phases and elements may have used any of our builds. Put on one zero, their energies agreed within 0.13 meV per atom in nine of ten, but about one magnetic run in fifty ended in another state."}, "notes": ["A learned potential took the relaxation's first steps, and DFT finished it. No distortion of lower symmetry was looked for, except any that an order of spins or orbitals brings, so the crystal may be unstable against one.", "The values with spin–orbit coupling rest on a further run, with no atom moved. All the others leave it out.", "The hull is built from a list of measured and predicted phases of these elements, in the same method. Most of those were relaxed by a learned potential and then loosely by DFT, which in a few left the potential's cell as it was.", "In our tests the cohesive energies of 22 transition metals missed by 0.4 eV per atom on average, and a compound carries its elements' errors in proportion.", "The states at the Fermi level are averaged over about 0.1 eV.", "A label such as Sb1 counts that element's sites, in the structure's order.", "Our list of phases has no other structure of this formula, so none was compared."], "values": {"formation_energy_eV_per_atom": -0.886, "energy_above_hull_meV_per_atom": 6, "cohesive_energy_eV_per_atom": 4.39, "band_gap_eV": 0.0, "states_at_fermi_level_per_eV_per_atom": 0.42, "unenhanced_sommerfeld_coefficient_mJ_per_K2_per_mol_of_atoms": 0.98, "density_g_per_cm3": 6.9, "volume_Å3_per_atom": 26.57, "magnetic_order": "none", "formation_energy_with_spin_orbit_eV_per_atom": -0.888, "band_gap_with_spin_orbit_eV": 0.0, "states_at_fermi_level_with_spin_orbit_per_eV_per_atom": 0.42, "dimensions_of_bonding": 3, "is_polar": false, "nearest_neighbours_Å": {"Ti–Sb": 2.75, "Sb–Sb": 3.09, "La–Sb": 3.34}, "neighbours": {"La": "9 Sb at 3.34 to 3.42 Å", "Ti": "6 Sb (2 at 2.75, 2 at 2.78 and 2 at 2.83 Å) and 2 Ti at 3.09 Å", "Sb1": "4 Sb (2 at 3.09 and 2 at 3.16 Å) and 4 La at 3.37 Å", "Sb2": "2 Ti at 2.83 Å (66° apart), 1 Sb at 3.25 Å and 4 La (2 at 3.34, 1 at 3.38 and 1 at 3.42 Å)", "Sb3": "4 Ti (2 at 2.75 and 2 at 2.78 Å), 1 Sb at 3.25 Å and 1 La at 3.34 Å"}, "shortest_distances_of_other_pairs_Å": {"La–Ti": 3.82}, "lowest_mixture_of_other_formulas": [{"formula": "La3TiSb5", "space_group": "P6_3/mcm", "share_of_atoms": 0.6, "formation_energy_eV_per_atom": -1.185, "structure_is_from": "the Materials Project"}, {"formula": "TiSb2", "space_group": "I4/mcm", "share_of_atoms": 0.4, "formation_energy_eV_per_atom": -0.451, "structure_is_from": "the Materials Project"}], "energy_above_that_mixture_meV_per_atom": 6}, "structure": {"cell": {"a": 13.593, "b": 6.316, "c": 6.19}, "sites": [["La", "4d", 0.1872, 0.0074, 0.25], ["Ti", "4c", 0.5853, 0.25, 0], ["Sb", "4c", 0.9981, 0.25, 0], ["Sb", "4d", 0.2801, 0.5111, 0.25], ["Sb", "4d", 0.4287, 0.1083, 0.25]], "relaxed_in": "r²SCAN+rVV10", "before_relaxation": {"source": "a calculated one from the Alexandria database", "space_group": "Pbcm", "cell": {"a": 13.646, "b": 6.355, "c": 6.209}, "sites": [["La", "4d", 0.188, 0.0062, 0.25], ["Ti", "4c", 0.5866, 0.25, 0], ["Sb", "4c", 0.9983, 0.25, 0], ["Sb", "4d", 0.2793, 0.5082, 0.25], ["Sb", "4d", 0.4294, 0.1095, 0.25]]}}, "notes_on_the_results": {"notes": ["The formation energy is relative to double hcp La, ω-Ti (lower in r²SCAN+rVV10 than its usual form) and rhombohedral Sb.", "The relaxed crystal is itself among the listed phases, one from Alexandria.", "No lower state came from starting with parallel or opposed spins."]}, "run_times": {"relaxation_and_ground_state": ["The learned potential PET-MAD, first guess at the structure, which DFT may not use (20 atoms): 10 s on 4 vCPUs (AMD EPYC).", "r²SCAN+rVV10 single point, 10 runs: from 18 s (20 atoms, 64 k-points, light settings) to 4.3 min (40 atoms, 32 k-points, spin-polarised, light settings) on 4 vCPUs, summing to 16 min.", "r²SCAN+rVV10 single point (40 atoms, 32 k-points, spin-polarised, light settings): 31 s on 16 vCPUs (AMD EPYC).", "r²SCAN+rVV10 relaxation, 2 runs (20 atoms): 29 s (72 k-points, 7 steps) and 49 s (168 k-points, 5 steps) on 16 vCPUs.", "r²SCAN+rVV10 single point with band energies (20 atoms, 100 k-points, bands at 102 k-points): 69 s on 16 vCPUs (Intel Xeon).", "r²SCAN+rVV10 single point with density of states (20 atoms, 75 k-points, 600-point k-mesh for the density of states): 21 s on 16 vCPUs (AMD EPYC).", "r²SCAN+rVV10+SOC single point with density of states (20 atoms, 75 k-points, 600-point k-mesh for the density of states): 3.0 min on 16 vCPUs (Intel Xeon).", "Together these used 2.8 vCPU-hours."]}}